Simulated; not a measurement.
{"series": "The ions of ZrClₙ(OtBu), in the gas", "what_changes": "the number of Cl ligands, n", "about": "These values are gathered from the members' own records, and the series may have further members that aren't given here. A pair of members is compared in the methods that have both. The methods disagree on it if two put it in opposite orders, each by more than any stated margin, and it's otherwise too close to tell if one is within that margin. Signs are counted likewise. A percentage is null where the mean size is within the margin. Agreement between methods doesn't show that they're right.", "quantities": [{"quantity": "the vertical ionisation energy, in eV", "methods_and_checks": ["Single points in PySCF, in a triple-zeta basis with diffuse functions (quadruple zeta for CCSD(T)), on ωB97X-D3(BJ) structures, with a shared spin–orbit shift and, unless the value is vertical, zero-point energy. A member may never have been made. The check that follows covers only the members that are marked as within it. On 24 measured vertical ionisation energies of transition metals' compounds (d⁰ and d¹⁰ halides and oxides, metallocenes and two carbonyls), ωB97M-V is off by a mean of 0.22 eV (2.3%), which passes the limit of 5% that was set beforehand, as do its trends."], "members": [{"member": "Zr(OtBu)", "note": "In the reference determinant of B2GP-PLYP-D3(BJ), Zr(OtBu) is a mixture of spins (⟨S²⟩ is 0.94, against 0.75 for a pure doublet), which makes B2GP-PLYP-D3(BJ) less sure.", "ωB97M-V": 5.92, "PBE0-D3(BJ)": 5.65, "r²SCAN-D4": 5.62, "B2GP-PLYP-D3(BJ)": 5.78, "CCSD(T)": 6.03}, {"member": "ZrCl2(OtBu)", "ωB97M-V": 7.2, "PBE0-D3(BJ)": 7.17, "r²SCAN-D4": 7.13, "B2GP-PLYP-D3(BJ)": 7.12}, {"member": "ZrCl3(OtBu)", "ωB97M-V": 10.88, "PBE0-D3(BJ)": 10.45, "r²SCAN-D4": 10.09, "B2GP-PLYP-D3(BJ)": 10.99}], "agreement": {"margin": 0.05, "all methods": {"on_each_member's_sign": {"agree": 3, "disagree": 0}, "on_each_pair's_order": {"agree": 3, "disagree": 0}}, "PBE0-D3(BJ) against ωB97M-V": {"on_each_member's_sign": {"agree": 3, "disagree": 0}, "on_each_pair's_order": {"agree": 3, "disagree": 0}, "mean_difference": -0.243, "mean_absolute_difference_as_percent_of_the_mean_size": 3.0, "mean_absolute_difference_in_changes_between_members_as_percent_of_their_mean_size": 8.1}, "r²SCAN-D4 against ωB97M-V": {"on_each_member's_sign": {"agree": 3, "disagree": 0}, "on_each_pair's_order": {"agree": 3, "disagree": 0}, "mean_difference": -0.387, "mean_absolute_difference_as_percent_of_the_mean_size": 4.8, "mean_absolute_difference_in_changes_between_members_as_percent_of_their_mean_size": 14.5}, "B2GP-PLYP-D3(BJ) against ωB97M-V": {"on_each_member's_sign": {"agree": 3, "disagree": 0}, "on_each_pair's_order": {"agree": 3, "disagree": 0}, "mean_difference": -0.0367, "mean_absolute_difference_as_percent_of_the_mean_size": 1.4, "mean_absolute_difference_in_changes_between_members_as_percent_of_their_mean_size": 5.0}}}, {"quantity": "the adiabatic ionisation energy, in eV", "methods_and_checks": ["Single points in PySCF, in a triple-zeta basis with diffuse functions (quadruple zeta for CCSD(T)), on ωB97X-D3(BJ) structures, with a shared spin–orbit shift and, unless the value is vertical, zero-point energy. A member may never have been made. Each ion has the lowest form that any start reached. Other isomers weren't searched for, and may lie lower. The check that follows covers only the members that are marked as within it. On 23 measured adiabatic ionisation energies of transition metals' compounds (small oxides, carbonyls, Cp compounds and three monofluorides), ωB97M-V is off by a mean of 0.22 eV (2.9%), which passes the limit of 5% that was set beforehand, as do its trends."], "members": [{"member": "Zr(OtBu)", "note": "In the reference determinant of B2GP-PLYP-D3(BJ), Zr(OtBu) is a mixture of spins (⟨S²⟩ is 0.94, against 0.75 for a pure doublet), which makes B2GP-PLYP-D3(BJ) less sure.", "ωB97M-V": 5.86, "PBE0-D3(BJ)": 5.58, "r²SCAN-D4": 5.56, "B2GP-PLYP-D3(BJ)": 5.71, "CCSD(T)": 5.97}, {"member": "ZrCl2(OtBu)", "ωB97M-V": 6.96, "PBE0-D3(BJ)": 6.89, "r²SCAN-D4": 6.85, "B2GP-PLYP-D3(BJ)": 6.87}, {"member": "ZrCl3(OtBu)", "ωB97M-V": 9.93, "PBE0-D3(BJ)": 9.75, "r²SCAN-D4": 9.59, "B2GP-PLYP-D3(BJ)": 9.96}], "agreement": {"margin": 0.05, "all methods": {"on_each_member's_sign": {"agree": 3, "disagree": 0}, "on_each_pair's_order": {"agree": 3, "disagree": 0}}, "PBE0-D3(BJ) against ωB97M-V": {"on_each_member's_sign": {"agree": 3, "disagree": 0}, "on_each_pair's_order": {"agree": 3, "disagree": 0}, "mean_difference": -0.177, "mean_absolute_difference_as_percent_of_the_mean_size": 2.3, "mean_absolute_difference_in_changes_between_members_as_percent_of_their_mean_size": 5.2}, "r²SCAN-D4 against ωB97M-V": {"on_each_member's_sign": {"agree": 3, "disagree": 0}, "on_each_pair's_order": {"agree": 3, "disagree": 0}, "mean_difference": -0.25, "mean_absolute_difference_as_percent_of_the_mean_size": 3.3, "mean_absolute_difference_in_changes_between_members_as_percent_of_their_mean_size": 5.7}, "B2GP-PLYP-D3(BJ) against ωB97M-V": {"on_each_member's_sign": {"agree": 3, "disagree": 0}, "on_each_pair's_order": {"agree": 3, "disagree": 0}, "mean_difference": -0.07, "mean_absolute_difference_as_percent_of_the_mean_size": 1.2, "mean_absolute_difference_in_changes_between_members_as_percent_of_their_mean_size": 4.4}}}, {"quantity": "the adiabatic electron affinity, in eV", "methods_and_checks": ["Single points in PySCF, in a triple-zeta basis with diffuse functions (quadruple zeta for CCSD(T)), on ωB97X-D3(BJ) structures, with a shared spin–orbit shift and, unless the value is vertical, zero-point energy. A member may never have been made. Each ion has the lowest form that any start reached. Other isomers weren't searched for, and may lie lower. The check that follows covers only the members that are marked as within it. On 36 measured adiabatic electron affinities of transition metals' compounds (mostly oxides and carbonyls, with only two halides), ωB97M-V is off by a mean of 0.20 eV (9.8%), which passes the limit of 12% that was set beforehand, as do its trends."], "members": [{"member": "Zr(OtBu)", "note": "In the reference determinant of B2GP-PLYP-D3(BJ), Zr(OtBu) is a mixture of spins (⟨S²⟩ is 0.94, against 0.75 for a pure doublet), which makes B2GP-PLYP-D3(BJ) less sure. In the reference determinant of B2GP-PLYP-D3(BJ), Zr(OtBu)⁻ is a mixture of spins (⟨S²⟩ is 2.30, against 2.00 for a pure triplet), which makes B2GP-PLYP-D3(BJ) less sure.", "ωB97M-V": 0.34, "PBE0-D3(BJ)": 0.52, "r²SCAN-D4": 0.51, "B2GP-PLYP-D3(BJ)": 0.21, "CCSD(T)": 0.33}, {"member": "ZrCl2(OtBu)", "ωB97M-V": 0.95, "PBE0-D3(BJ)": 0.78, "r²SCAN-D4": 0.73, "B2GP-PLYP-D3(BJ)": 0.89}, {"member": "ZrCl3(OtBu)", "ωB97M-V": 1.02, "PBE0-D3(BJ)": 0.93, "r²SCAN-D4": 0.92, "B2GP-PLYP-D3(BJ)": 0.85}], "agreement": {"margin": 0.05, "all methods": {"on_each_member's_sign": {"agree": 3, "disagree": 0}, "on_each_pair's_order": {"agree": 2, "disagree": 0, "too_close_to_tell": 1}}, "PBE0-D3(BJ) against ωB97M-V": {"on_each_member's_sign": {"agree": 3, "disagree": 0}, "on_each_pair's_order": {"agree": 3, "disagree": 0}, "mean_difference": -0.0267, "mean_absolute_difference_as_percent_of_the_mean_size": 19.0, "mean_absolute_difference_in_changes_between_members_as_percent_of_their_mean_size": 51.5}, "r²SCAN-D4 against ωB97M-V": {"on_each_member's_sign": {"agree": 3, "disagree": 0}, "on_each_pair's_order": {"agree": 3, "disagree": 0}, "mean_difference": -0.05, "mean_absolute_difference_as_percent_of_the_mean_size": 21.2, "mean_absolute_difference_in_changes_between_members_as_percent_of_their_mean_size": 57.4}, "B2GP-PLYP-D3(BJ) against ωB97M-V": {"on_each_member's_sign": {"agree": 3, "disagree": 0}, "on_each_pair's_order": {"agree": 2, "disagree": 0, "too_close_to_tell": 1}, "mean_difference": -0.12, "mean_absolute_difference_as_percent_of_the_mean_size": 15.6, "mean_absolute_difference_in_changes_between_members_as_percent_of_their_mean_size": 16.2}}}, {"quantity": "the peak of the total cross section for ionisation by electrons, in Å²", "methods_and_checks": ["The binary-encounter-Bethe (BEB) model, on PySCF's Hartree–Fock orbitals with its threshold moved to DFT's ionisation energy, or on G₀W₀'s levels from ωB97X-D3(BJ). Both have core potentials beyond Ne. On 1 measured peak cross section of a transition metal's compound, BEB on Hartree–Fock's levels is off by 0.30 Å² (2.0%), but that is too few to judge."], "members": [{"member": "Zr(OtBu)", "note": "In the reference determinant of B2GP-PLYP-D3(BJ), Zr(OtBu) is a mixture of spins (⟨S²⟩ is 0.94, against 0.75 for a pure doublet), which makes B2GP-PLYP-D3(BJ) less sure.", "BEB on Hartree–Fock's levels": 17.5, "BEB on G₀W₀'s levels": 20.4}, {"member": "ZrCl2(OtBu)", "BEB on Hartree–Fock's levels": 21.6, "BEB on G₀W₀'s levels": 24.6}, {"member": "ZrCl3(OtBu)", "BEB on Hartree–Fock's levels": 23.9, "BEB on G₀W₀'s levels": 27.0}], "agreement": {"BEB on G₀W₀'s levels against BEB on Hartree–Fock's levels": {"on_each_member's_sign": {"agree": 3, "disagree": 0}, "on_each_pair's_order": {"agree": 3, "disagree": 0}, "mean_difference": 3.0, "mean_absolute_difference_as_percent_of_the_mean_size": 14.3, "mean_absolute_difference_in_changes_between_members_as_percent_of_their_mean_size": 3.1}}}, {"quantity": "the mean static electronic polarisability, in Å³", "methods_and_checks": ["ωB97M-V without its VV10 term, in PySCF, with all electrons in x2c-TZVPPall and diffuse functions. The polarisability is the electronic part alone, from the dipole in small static fields. The check that follows covers only the members that are marked as within it. On 16 measured polarisabilities (of hydrides, halides, three metallocenes and OsO4), ωB97M-V is off by a mean of 0.31 Å³ (3.6%), which passes the limit of 6% that was set beforehand, as do its trends."], "members": [{"member": "Zr(OtBu)", "note": "In the reference determinant of B2GP-PLYP-D3(BJ), Zr(OtBu) is a mixture of spins (⟨S²⟩ is 0.94, against 0.75 for a pure doublet), which makes B2GP-PLYP-D3(BJ) less sure.", "ωB97M-V": 25.5}, {"member": "ZrCl2(OtBu)", "ωB97M-V": 19.2}, {"member": "ZrCl3(OtBu)", "ωB97M-V": 20.4}]}]}